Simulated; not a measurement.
{"formula": "Ti8Nb6Al", "space_group": "R-3", "property": "Bader charges", "method": {"name": "r²SCAN, with Bader's analysis of the density", "program": "our DFT code", "known_error": "In our tests on over 100 crystals, our DFT code's and VASP's mean charges of an element differed by 0.01 e in the median, and by about 0.3 e at most, in perchlorates, where our DFT code's match a calculation with all the electrons."}, "notes": ["Sites are numbered by element in the order of the structure's list, and are given only where an element's atoms differ by 0.05 e or more.", "A Bader charge is not an oxidation state: in a salt it's usually smaller, and in an alloy it also counts how the atoms share the space.", "Our own script averages the atoms' charges, and gives any maximum of the density on a bond between two like atoms of a non-metal or metalloid to those atoms.", "Electrons between the atoms, as in an electride, count as an atom's unless the density has a maximum there."], "caution": "The crystal's structure or ground state is in some doubt; see the notes after the results.", "values": {"mean_charges_e": {"Ti": 0.62, "Nb": -0.66, "Al": -1.0}, "charges_of_unlike_sites_e": {"Ti1": 0.44, "Ti2": 0.68}, "mean_basin_volumes_Å3": {"Ti": 13.9, "Nb": 22.0, "Al": 18.9}}, "structure": {"cell": {"a": 7.387, "c": 16.62}, "sites": [["Ti", "6c", 0, 0, 0.4197], ["Ti", "18f", 0.0549, 0.2602, 0.1298], ["Nb", "18f", 0.0101, 0.7674, 0.7086], ["Al", "3a", 0, 0, 0]], "relaxed_in": "r²SCAN", "starting_structure": "a calculated one from the Alexandria database"}, "ground_state": {"method": "r²SCAN", "program": "our DFT code", "energy_above_hull_meV_per_atom": 78, "magnetic_order": "antiferromagnetic", "kind_of_order_is_decided_in_this_method": false}, "notes_on_the_results": {"notes": ["The remaining notes are on the crystal's structure and ground state.", "The magnetic order is undecided, since the lowest states are too close to rank with confidence. Only some starts reach its moments, and DFT often gives such a metal moments that the real one lacks, so this one's may not be real."]}, "run_times": {"this_property": ["Our DFT code, r²SCAN single point with Bader charges (30 atoms, 200 k-points, spin-polarised): 1.9 min on 16 vCPUs (AMD EPYC)."]}}